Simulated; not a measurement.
{"formula": "LaY4", "space_group": "I4/m", "property": "relaxed structure and formation energy", "method": {"name": "r²SCAN", "program": "dft", "known_error": "On alloys and other crystals with few anions or none in our tests, it missed measured formation enthalpies by 0.05 eV per atom and volumes by 1.5% on average. Its competing phases and elements may have used any of our builds. Put on one zero, their energies agreed within 0.13 meV per atom in nine of ten, but about one magnetic run in fifty ended in another state."}, "notes": ["A learned potential took the relaxation's first steps, and DFT finished it. No distortion of lower symmetry was looked for, except any that an order of spins or orbitals brings, so the crystal may be unstable against one.", "The hull is built from a list of measured and predicted phases of these elements, in the same method. Most of those were relaxed by a learned potential and then loosely by DFT, which in a few left the potential's cell as it was.", "In our tests the cohesive energies of 22 transition metals missed by 0.4 eV per atom on average, and a compound carries its elements' errors in proportion.", "The states at the Fermi level are averaged over about 0.1 eV.", "The formation energy is relative to double hcp La and hcp Y (ferromagnetic in r²SCAN, unlike the real metal; the moments lower that metal by about 40 meV per Y atom)."], "caution": "Some of these results are doubtful; see the notes after them.", "structure": {"cell": {"a": 8.145, "c": 5.184}, "sites": [["La", "2a", 0, 0, 0], ["Y", "8h", 0.2007, 0.4008, 0]], "relaxed_in": "r²SCAN", "before_relaxation": {"source": "a calculated one from the Alexandria database", "space_group": "I4/m", "cell": {"a": 8.068, "c": 5.118}, "sites": [["La", "2a", 0, 0, 0], ["Y", "8h", 0.1991, 0.401, 0]]}}, "values": {"formation_energy_eV_per_atom": 0.075, "energy_above_hull_meV_per_atom": 75, "cohesive_energy_eV_per_atom": 4.01, "band_gap_eV": 0.0, "states_at_fermi_level_per_eV_per_atom": 1.27, "unenhanced_sommerfeld_coefficient_mJ_per_K2_per_mol_of_atoms": 2.98, "density_g_per_cm3": 4.78, "volume_Å3_per_atom": 34.39, "magnetic_order": "antiferromagnetic", "kind_of_order_is_decided_in_this_method": true, "net_moment_μB_per_formula_unit": 0.0, "dimensions_of_bonding": 3, "is_polar": false, "nearest_neighbours_Å": {"Y–Y": 3.63, "La–Y": 3.65}, "neighbours": {"La": "12 Y at 3.65 Å [cuboctahedron]", "Y": "9 Y (2 at 3.63, 1 at 3.65 and 6 at 3.66 Å) and 3 La at 3.65 Å [cuboctahedron]"}, "lowest_mixture_of_other_formulas": [{"formula": "Y", "share_of_atoms": 0.8}, {"formula": "La", "share_of_atoms": 0.2}], "energy_above_that_mixture_meV_per_atom": 75}, "notes_on_the_results": {"notes": ["Another structure of this formula, one from Alexandria in space group R-3m, lies 29 meV per atom below the crystal. That structure has a formation energy of 0.046 eV per atom and 34.2 Å³ per atom, and is listed with 5 atoms in its primitive cell. On its own mesh of k-points, that structure's gap is zero in r²SCAN.", "DFT often gives a metal weak moments that the real one lacks, so this one's may not be real.", "In its magnetic order, a distortion strains the crystal by up to 0.6%, which is averaged out in the structure that is given."]}, "run_times": {"relaxation_and_ground_state": ["The learned potential PET-MAD, first guess at the structure, which DFT may not use (5 atoms): 12 s on 4 vCPUs (AMD EPYC).", "r²SCAN single point, 9 runs: from 10 s (5 atoms, 256 k-points, light settings) to 74 s (5 atoms, 256 k-points, spin-polarised, light settings) on 4 vCPUs, summing to 4.2 min.", "r²SCAN single point (10 atoms, 128 k-points, spin-polarised, light settings): 8 s on 16 vCPUs (AMD EPYC).", "r²SCAN relaxation, 5 runs (5 atoms, spin-polarised, 4 steps): from 15 s to 66 s (both of those: 256 k-points) on 16 vCPUs, summing to 3.0 min.", "r²SCAN single point with band energies (5 atoms, 500 k-points, bands at 362 k-points, spin-polarised): 35 s on 16 vCPUs (AMD EPYC).", "Together these used 77 vCPU-minutes."]}}